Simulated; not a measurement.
{"formula": "Mg7Ag12Ga", "space_group": "R3m", "property": "orbital make-up of the electronic states", "method": {"name": "r²SCAN, with Löwdin's projections of the states", "program": "our DFT code", "known_error": "In our tests on 61 crystals, our DFT code and VASP agreed within 0.05 eV on a centre and 1 point on a share nine times in ten, but another choice of orbitals often changes a share by 10 to 60% of itself, and typically moves a centre by 0.1 eV, or by 0.3 for an early metal's d and 0.7 for a metal's p."}, "notes": ["Our DFT code projects the states on free atoms' orbitals, made orthogonal by Löwdin's method, and our own script averages over energy, so counts and shares are approximate.", "A shell's centre is the mean energy of the middle 80% of its filled states, over all its element's atoms, and its marks are the means around their 10% and 90% points. Its count includes its share of the bonds, so a formally empty shell has one too.", "Energies are from the Fermi level, and states are counted down to −12 eV, or −17 for Ga 4s and Ga 4p. A shell may have gaps between its marks, so its centre is a mean and needn't be a level. Weight in a distant band can pull a mark far out, and the centre too.", "Densities of states are of both spins, and are converged to about 5%, except beside narrow peaks and in dips. Those at the Fermi level are averaged over about 0.1 eV, so beside a steep edge they take in its tail."], "caution": "Some of these results are doubtful; see the notes after them.", "values": {"filled_shells": {"Ag 4d": {"electrons_per_atom": 9.9, "centre_eV": -5.26, "lower_mark_eV": -6.2, "upper_mark_eV": -4.1}, "Ga 4s": {"electrons_per_atom": 1.5, "centre_eV": -6.53, "lower_mark_eV": -8.8, "upper_mark_eV": -1.6}, "Ga 4p": {"electrons_per_atom": 3.2, "centre_eV": -3.06, "lower_mark_eV": -6.4, "upper_mark_eV": -0.6}}, "states_at_the_fermi_level_per_eV_per_atom": 0.26, "mean_states_per_eV_per_atom_in_ranges_from_the_fermi_level": {"−1.5 to 0 eV": 0.29, "−0.3 to 0 eV": 0.28, "0 to 0.3 eV": 0.25, "0 to 1.5 eV": 0.24}, "shares_at_the_fermi_level_percent": {"Ga 4p": 9, "Ag 4d": 7, "Ga 4s": 2, "the rest": 83}, "states_at_the_fermi_level_per_eV_per_atom_of_its_element": {"Ag 4d": 0.03, "Ga 4s": 0.079, "Ga 4p": 0.46}}, "structure": {"cell": {"a": 4.635, "c": 56.776}, "sites": [["Mg", "3a", 0, 0, 0], ["Mg", "3a", 0, 0, 0.1009], ["Mg", "3a", 0, 0, 0.2012], ["Mg", "3a", 0, 0, 0.3994], ["Mg", "3a", 0, 0, 0.5005], ["Mg", "3a", 0, 0, 0.6012], ["Mg", "3a", 0, 0, 0.8009], ["Ag", "3a", 0, 0, 0.0506], ["Ag", "3a", 0, 0, 0.1509], ["Ag", "3a", 0, 0, 0.25], ["Ag", "3a", 0, 0, 0.3001], ["Ag", "3a", 0, 0, 0.3498], ["Ag", "3a", 0, 0, 0.4502], ["Ag", "3a", 0, 0, 0.5514], ["Ag", "3a", 0, 0, 0.6507], ["Ag", "3a", 0, 0, 0.7005], ["Ag", "3a", 0, 0, 0.7507], ["Ag", "3a", 0, 0, 0.8519], ["Ag", "3a", 0, 0, 0.9493], ["Ga", "3a", 0, 0, 0.9007]], "relaxed_in": "r²SCAN", "starting_structure": "a calculated one from the Materials Project"}, "ground_state": {"method": "r²SCAN", "program": "our DFT code", "energy_above_hull_meV_per_atom": 13, "magnetic_order": "none"}, "notes_on_the_results": {"notes": ["Within 1.5 eV of the Fermi level the density of states, per eV and atom and averaged over about 0.1 eV, is highest (0.31) at −0.70 eV. Within 1.5 eV of the Fermi level it is lowest (0.22) at +1.00 eV.", "The rest of the states lies in shells that aren't named, such as most elements' outer s, or in no orbital, as between the atoms. At the Fermi level it is so large that the named shells are a poor description. Most metals' empty p shells aren't projected on, so their neighbours' counts and shares take in part of that weight."]}, "run_times": {"this_property": ["Our DFT code, r²SCAN single point with density of states (20 atoms, 9×9×9 k-mesh, 16×16×16 k-mesh for the density of states): 7.3 min on 16 vCPUs (Intel Xeon)."]}}